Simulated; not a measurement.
{"molecule": "Rh(SiH3)(CO)3", "what": "The cross section and rate for the ionisation of tricarbonyl(silyl)rhodium by electrons, with its polarisability, in the gas", "formula": "C3H3O3RhSi", "ligands": {"SiH3": "silyl", "CO": "carbonyl"}, "about": "Each species is calculated as one molecule in vacuum, in its lowest form found. Molecules are chosen to fill series, and some have never been made.", "series": ["The ions of M(SiH3)(CO)3, in the gas", "The ions of Rh(CO)3X, in the gas", "The ions of Rh(SiH3)(CO)ₙ, in the gas"], "method": {"structure": "The lowest form found of the neutral, a singlet, from starts that the learned potential OrbMol-v2 proposed. It was relaxed in ωB97X-D3(BJ), in PySCF.", "cross_section": "The binary-encounter-Bethe (BEB) model of Kim and Rudd (Phys. Rev. A 50, 3954), a formula with no fitted constant, on the binding and kinetic energies of Hartree–Fock orbitals from PySCF 2.15.1. Those are in def2-TZVP. The level with the largest share (58%) of the orbital that ωB97X-D3(BJ)'s ion lacks is moved to ωB97M-V's vertical ionisation energy, as is any that lies above that, and the others keep Hartree–Fock's energies, which are often too deep. The rates depend strongly on those levels, so they're rougher than the peak. It's the total over all the ions that a collision gives, but leaves out excitation followed by autoionisation. Orbitals of like energies are listed together. Atoms beyond Ne have that basis uncontracted, and SBKJC core potentials, after Huo and Kim (Chem. Phys. Lett. 319, 576). Ionisation from those cores is left out.", "on_G₀W₀'s_levels": "The same sum, on ωB97X-D3(BJ)'s orbitals in that basis, with their binding energies from PySCF's G₀W₀ (density-fitted, by analytic continuation), and with no level moved. Each estimates a band of the photoelectron spectrum, without spin–orbit coupling, though beyond about 20 eV a real band often breaks up into satellites. Levels that DFT puts deeper than 40 eV only keep DFT's energies, and are marked so. A level's make-up is Löwdin's, in the free atoms' orbitals.", "dipole_and_polarisability": "ωB97M-V without its VV10 term, in PySCF, with all electrons in x2c-TZVPPall and diffuse functions. The polarisability is the electronic part alone, from the dipole in small static fields."}, "checks_against_measurements": ["On 1 measured peak cross section of a transition metal's compound, BEB on Hartree–Fock's levels is off by 0.30 Å² (2.0%), but that is too few to judge. BEB on G₀W₀'s levels is off by 9.7%.", "The rates, and the cross sections away from the peak, aren't checked.", "On 23 measured first photoelectron bands of transition metals' compounds (mostly closed shells), G₀W₀ is off by a mean of 0.25 eV (2.6%) and at most 0.7 eV, which passes the limit of 5% that was set beforehand. Their deeper levels aren't checked.", "On 16 measured polarisabilities (of hydrides, halides, three metallocenes and OsO4), ωB97M-V is off by a mean of 0.31 Å³ (3.6%), which passes the limit of 6% that was set beforehand, as do its trends. It had no case like this one, so this counts as unchecked."], "vertical_ionisation_energy_eV": {"ωB97M-V": 8.52, "PBE0-D3(BJ)": 8.59, "r²SCAN-D4": 8.7, "B2GP-PLYP-D3(BJ)": 8.84, "CCSD(T)": 8.68}, "Hartree–Fock_orbitals_[binding_eV,kinetic_eV,electrons]": [[9.5, 34.9, 2], [10.6, 60.3, 2, "moved to the ionisation energy"], [11.3, 62.7, 2], [11.6, 69.1, 2], [12.0, 53.7, 2], [12.7, 28.4, 2], [12.8, 21.6, 2], [17.1, 50.8, 2], [17.7, 44.3, 2], [18.1, 53.0, 8], [18.4, 50.6, 4], [18.9, 30.3, 2], [19.9, 43.1, 2], [22.5, 70.7, 4], [23.0, 62.6, 2], [41.8, 78.1, 6], [64.6, 64.6, 6], [102.1, 43.2, 2], [310.4, 436.2, 6], [562.8, 794.4, 6]], "BEB_cross_section_Å²": {"10 eV": 0.249, "12 eV": 0.861, "15 eV": 2.52, "20 eV": 5.37, "30 eV": 10.7, "50 eV": 15.3, "70 eV": 16.7, "100 eV": 16.7, "200 eV": 13.9, "500 eV": 8.5, "1000 eV": 5.24}, "its_peak": {"eV": 84, "Å²": 16.8}, "BEB_rate_coefficient_for_Maxwellian_electrons_m³_per_s": {"kT = 2 eV": {"value": 4.8e-16, "with_the_methods'_highest_and_lowest_ionisation_energies": [4.4e-16, 4.8e-16]}, "kT = 3 eV": {"value": 3.5e-15, "with_the_methods'_highest_and_lowest_ionisation_energies": [3.3e-15, 3.5e-15]}, "kT = 5 eV": {"value": 2.1e-14, "with_the_methods'_highest_and_lowest_ionisation_energies": [2.1e-14, 2.1e-14]}, "kT = 10 eV": {"value": 1.1e-13, "with_the_methods'_highest_and_lowest_ionisation_energies": [1.1e-13, 1.1e-13]}}, "on_G₀W₀'s_levels": {"G₀W₀_levels_[binding_eV,kinetic_eV,electrons,make-up]": [[8.5, 57.2, 2, "69% Rh 4d"], [9.4, 64.5, 2, "80% Rh 4d"], [9.6, 41.3, 2, "33% Rh 4d, 31% Si 3p"], [9.7, 68.6, 2, "84% Rh 4d"], [10.5, 59.5, 2, "65% Rh 4d"], [12.0, 23.6, 2, "48% H 1s, 28% Si 3p"], [12.2, 18.5, 2, "51% H 1s, 37% Si 3p"], [15.0, 52.0, 2, "35% C 2s, 28% C 2p"], [16.0, 47.4, 2, "43% O 2p"], [16.4, 54.0, 8, "59% O 2p, 29% C 2p"], [16.8, 52.3, 6, "52% O 2p, 27% C 2p"], [17.7, 25.8, 2, "35% Si 3s, 26% H 1s"], [19.5, 70.6, 4, "53% O 2p, 20% O 2s"], [19.8, 56.5, 2, "28% C 2s, 27% O 2p"], [35.5, 79.3, 6, "57% O 2s"], [56.8, 65.3, 4, "99% Rh 4p", "DFT's"], [57.6, 64.8, 2, "97% Rh 4p", "DFT's"], [90.4, 43.9, 2, "95% Rh 4s", "DFT's"], [283.7, 435.4, 6, "99% C 1s", "DFT's"], [526.0, 793.7, 6, "100% O 1s", "DFT's"]], "BEB_cross_section_Å²": {"10 eV": 0.321, "12 eV": 1.34, "15 eV": 3.39, "20 eV": 7.2, "30 eV": 13.3, "50 eV": 18.2, "70 eV": 19.5, "100 eV": 19.3, "200 eV": 15.9, "500 eV": 9.63, "1000 eV": 5.91}, "its_peak": {"eV": 80, "Å²": 19.6}, "BEB_rate_coefficient_for_Maxwellian_electrons_m³_per_s": {"kT = 2 eV": 6.8e-16, "kT = 3 eV": 4.8e-15, "kT = 5 eV": 2.8e-14, "kT = 10 eV": 1.4e-13}, "agreement": "Its first level, at 8.53 eV, is within 1% of ωB97M-V's vertical ionisation energy without its spin–orbit shift. Its peak is 17% above that on Hartree–Fock's levels, and its rate at kT = 3 eV is 37% above theirs."}, "in_ωB97M-V": {"dipole_moment_D": 1.72, "mean_polarisability_Å³": 16.6}, "atoms_in_ωB97X-D3(BJ)_Å": "Rh 0.000 0.000 0.000; Si -0.248 1.613 -1.772; H -1.532 1.386 -2.491; H 0.839 1.502 -2.783; H -0.256 3.032 -1.324; C 0.244 -1.164 -1.507; O 0.385 -1.828 -2.414; C -0.269 1.543 1.105; O -0.428 2.464 1.745; C 0.205 -1.327 1.425; O 0.328 -2.096 2.246", "run_times": ["ωB97X-D3(BJ) relaxations of a neutral species, with its vibrations, and its single points in four functionals and with spin–orbit coupling, and its ions at that structure, its Hartree–Fock orbitals and its dipole in small fields, in PySCF (11 atoms): 1,635 s on 8 vCPUs (AMD EPYC).", "ωB97X-D3(BJ) single points of a neutral and its cation, with the neutral's Hartree–Fock orbitals and G0W0 levels, in PySCF (11 atoms): 136 s on 8 vCPUs (AMD EPYC)."]}